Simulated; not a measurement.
{"formula": "Sc2MnCo3", "space_group": "P6_3/mmc", "property": "magnetic ground state among collinear orders", "method": {"name": "r²SCAN", "program": "dft", "known_error": "On metals of V to Ni other than oxides and halides in our tests, it told rightly whether a magnet has a net moment or is an antiferromagnet in 82 of 96, made strong magnets' net moments 14% too large on average, and gave moments to 13 of 22 that have no magnetic order. Its competing phases and elements may have used any of our builds. Put on one zero, their energies agreed within 0.13 meV per atom in nine of ten, but about one magnetic run in fifty ended in another state."}, "notes": ["The moments are spins alone, and a site's is that within a sphere whose radius is about 0.4 of its atom's shortest bond.", "Moments that are too large can reverse the polarisation's sign, as they do in iron.", "r²SCAN puts the magnetic metals Cr, Fe and Co too low in energy beside many of their compounds, so one that has been made can seem unstable, most of all where that element is among its competing phases.", "In our tests r²SCAN made most magnetic metals' net moments too large, a few by over half. A weak moment can be several times too large, and even a large one may not be real."], "caution": "Some of these results are doubtful; see the notes after them.", "structure": {"cell": {"a": 4.933, "c": 8.185}, "sites": [["Sc", "4f", "1/3", "2/3", 0.0639], ["Mn", "2a", 0, 0, 0], ["Co", "6h", 0.8298, 0.6596, 0.25]], "relaxed_in": "r²SCAN", "starting_structure": "a calculated one from the Open Quantum Materials Database"}, "values": {"magnetic_order": "ferromagnetic", "kind_of_order_is_decided_in_this_method": true, "net_moment_μB_per_formula_unit": 6.39, "magnetisation_T": 0.86, "site_moments_μB": {"Sc": -0.47, "Mn": 3.15, "Co": 1.74}, "spin_polarisation_at_fermi_level_percent": -41, "list_of_orders": [{"order": "parallel spins", "energy_meV_per_magnetic_atom": 0}, {"order": "spins opposed in none of the Co–Co pairs at 2.42 Å, half of the Co–Mn pairs at 2.51 Å and none of the Mn–Mn pairs at 4.10 Å", "energy_meV_per_magnetic_atom": 51}, {"order": "spins opposed in none of the Co–Co pairs at 2.42 Å, half of the Co–Mn pairs at 2.51 Å and all of the Mn–Mn pairs at 4.10 Å", "energy_meV_per_magnetic_atom": 74}, {"order": "Co opposed to Mn (spins opposed in none of the Co–Co pairs at 2.42 Å, all of the Co–Mn pairs at 2.51 Å and none of the Mn–Mn pairs at 4.10 Å) (1.2 μB on Co)", "energy_meV_per_magnetic_atom": 92}]}, "ground_state": {"method": "r²SCAN", "program": "dft", "energy_above_hull_meV_per_atom": 29}, "notes_on_the_results": {"notes": ["By their coarse meshes of k-points, the list's energies can be several meV off.", "The polarisation is averaged over about 0.1 eV, and is negative since it favours the minority spin.", "The crystal lies 29 meV per atom above another structure of this formula, one from our own calculations in space group C2/c.", "The opposed moments on Sc are too small to count in the order's name, and over 0.5 μB they would make it ferrimagnetic.", "This is the lowest state found from ten collinear starts. The list's distances and energies, per Mn or Co atom, are from rougher runs with fewer k-points, on the structure relaxed from parallel spins. With the two compared states relaxed and with the full k-points, the best other state lies 42 meV per Mn or Co atom higher. The list leaves out further states, from +131 up."]}}